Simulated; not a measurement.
{"formula": "K2Ca2BiSb", "space_group": "P4mm", "property": "relaxed structure and formation energy", "method": {"name": "r²SCAN+rVV10", "program": "dft"}, "notes": ["A learned potential took the relaxation's first steps, and DFT finished it. No distortion of lower symmetry was looked for, except any that an order of spins or orbitals brings, so the crystal may be unstable against one.", "The values with spin–orbit coupling rest on a further run, with no atom moved. All the others leave it out.", "The hull is built from a list of measured and predicted phases of these elements, in the same method. Most of those were relaxed by a learned potential and then loosely by DFT, which in a few left the potential's cell as it was.", "Without spin–orbit coupling, which lowers free atoms of Tl, Pb, Bi and Po, the cohesive energy is too high.", "A label such as K1 counts that element's sites, in the structure's order.", "The formation energy is relative to bcc K, fcc Ca, rhombohedral Bi and rhombohedral Sb.", "Our list of phases has no other structure of this formula, so none was compared.", "Without spin–orbit coupling, the gap in r²SCAN+rVV10 of a compound of Pb, Bi or Po can be far wider than the real one, as it is in PbTe and Bi₂Te₃.", "With spin–orbit coupling a gap in r²SCAN+rVV10 is usually too narrow, so it needn't be nearer the real one than the gap without."], "values": {"formation_energy_eV_per_atom": -0.919, "energy_above_hull_meV_per_atom": 11, "cohesive_energy_eV_per_atom": 2.85, "band_gap_eV": 1.76, "gap_is_direct": false, "least_direct_gap_eV": 1.85, "density_g_per_cm3": 3.46, "volume_Å3_per_atom": 39.17, "magnetic_order": "none", "formation_energy_with_spin_orbit_eV_per_atom": -0.909, "band_gap_with_spin_orbit_eV": 1.44, "least_direct_gap_with_spin_orbit_eV": 1.44, "dimensions_of_bonding": 3, "is_polar": true, "nearest_neighbours_Å": {"Ca–Sb": 3.15, "Ca–Bi": 3.19, "K–Bi": 3.53, "K–Sb": 3.54}, "neighbours": {"K1": "1 Bi at 3.53 Å, 4 Sb at 3.99 Å, 4 Ca at 4.01 Å and 4 K at 4.37 Å", "K2": "1 Sb at 3.54 Å, 4 Bi at 3.98 Å, 4 Ca at 4.07 Å and 4 K at 4.37 Å", "Ca": "2 Sb at 3.15 Å, 2 Bi at 3.19 Å, 4 Ca at 3.76 Å and 4 K (2 at 4.01 and 2 at 4.07 Å)", "Bi": "4 Ca at 3.19 Å and 5 K (1 at 3.53 and 4 at 3.98 Å) [1 more K at 4.76 Å]", "Sb": "4 Ca at 3.15 Å and 5 K (1 at 3.54 and 4 at 3.99 Å) [1 more K at 4.76 Å]"}, "lowest_mixture_of_other_formulas": [{"formula": "KCaBi", "space_group": "Pnma", "share_of_atoms": 0.5, "formation_energy_eV_per_atom": -0.874, "structure_is_from": "our own calculations"}, {"formula": "KCaSb", "space_group": "Pnma", "share_of_atoms": 0.5, "formation_energy_eV_per_atom": -0.986, "structure_is_from": "our own calculations"}], "energy_above_that_mixture_meV_per_atom": 11}, "structure": {"cell": {"a": 5.323, "c": 8.295}, "sites": [["K", "1a", 0, 0, 0], ["K", "1b", 0.5, 0.5, 0.2683], ["Ca", "2c", 0.5, 0, 0.6391], ["Bi", "1a", 0, 0, 0.4261], ["Sb", "1b", 0.5, 0.5, 0.8418]], "relaxed_in": "r²SCAN+rVV10", "before_relaxation": {"source": "a calculated one from the Open Quantum Materials Database", "space_group": "P4mm", "cell": {"a": 5.365, "c": 8.427}, "sites": [["K", "1a", 0, 0, 0], ["K", "1b", 0.5, 0.5, 0.2698], ["Ca", "2c", 0.5, 0, 0.6397], ["Bi", "1a", 0, 0, 0.4262], ["Sb", "1b", 0.5, 0.5, 0.8413]]}}, "notes_on_the_results": {"notes": ["No moments survive from a start with parallel spins.", "The band gap is indirect, from a point near k = (0.25, 0.25, 0.5) to Γ. The least direct gap lies at Γ. Here k is in the reciprocal axes of the conventional cell."], "on_the_method": {"known_error": "On compounds with a large volume per atom in our tests, it missed measured formation enthalpies by 0.06 eV per atom and volumes by 1.7% on average. Its competing phases and elements may have used any of our builds. Put on one zero, their energies agreed within 0.13 meV per atom in nine of ten, but about one magnetic run in fifty ended in another state."}}, "run_times": {"relaxation_and_ground_state": ["The learned potential PET-MAD, first guess at the structure, which DFT may not use (6 atoms): 11 s on 4 vCPUs (Intel Xeon).", "r²SCAN+rVV10 single point, 2 runs (6 atoms, 36 k-points): 6 s and 18 s (spin-polarised) on 4 vCPUs.", "r²SCAN+rVV10 relaxation, 2 runs (6 atoms): 13 s (36 k-points, 6 steps) and 21 s (150 k-points, 3 steps) on 4 vCPUs.", "r²SCAN+rVV10 single point with band energies, 2 runs (6 atoms, 36 k-points): 7 s (bands at 10 k-points) and 12 s (bands at 46 k-points) on 4 vCPUs (AMD EPYC).", "r²SCAN+rVV10+SOC single point with band energies (6 atoms, 36 k-points, bands at 11 k-points): 14 s on 4 vCPUs (AMD EPYC).", "r²SCAN+rVV10+SOC single point with band energies (6 atoms, 36 k-points, with a search for the band edges over many further k-points): 13 s on 16 vCPUs (Intel Xeon).", "Together these used 10 vCPU-minutes."]}}